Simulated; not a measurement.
{"formula": "CoNi9Ge2", "space_group": "P4/mmm", "property": "plasma frequency and Fermi velocity", "method": {"name": "r²SCAN", "program": "The DFT code and BoltzTraP2 26.3.1", "known_error": "In our tests on 28 metals, its plasma frequencies missed the measured ones by 13% in the median and were mostly too high, most of all in the magnets Fe and FeSn, at 1.7 and 2.6 times the measured."}, "notes": ["BoltzTraP2 interpolated the bands from 371 irreducible k-points. The sums over the Fermi surface are at 300 K, without spin–orbit coupling. The plasma frequency is Drude's, unscreened. All electrons are taken to have one mean free path λ, which isn't calculated. Correlations that make electrons heavier are left out.", "These are the figures of the magnetic order that is given, and can change much with that order.", "The remaining notes are on the crystal's structure and ground state.", "r²SCAN puts the magnetic metals Cr, Fe and Co too low in energy beside many of their compounds, so one that has been made can seem unstable, most of all where that element is among its competing phases.", "r²SCAN can give a metal moments that are too large, or that the real one lacks, and can choose the wrong order."], "caution": "The crystal's structure or ground state is in some doubt; see the notes after the results.", "structure": {"cell": {"a": 3.523, "c": 10.559}, "sites": [["Co", "1a", 0, 0, 0], ["Ni", "1c", 0.5, 0.5, 0], ["Ni", "2e", 0, 0.5, 0.5], ["Ni", "2h", 0.5, 0.5, 0.3329], ["Ni", "4i", 0, 0.5, 0.1636], ["Ge", "2g", 0, 0, 0.3324]], "relaxed_in": "r²SCAN", "starting_structure": "a calculated one from the Alexandria database"}, "values": {"plasma_frequency_eV": 2.73, "rms_fermi_velocity_1e5_m_per_s": 2.29, "resistivity_times_mean_free_path_1e-16_ohm_m2": 19.7, "lowest_plasma_frequency_eV": 2.25, "highest_plasma_frequency_eV": 2.95, "resistivity_times_mean_free_path_along_best_axis_1e-16_ohm_m2": 17.2, "resistivity_times_mean_free_path_along_worst_axis_1e-16_ohm_m2": 27.8, "spin_polarisation_of_current_percent": 40}, "ground_state": {"method": "r²SCAN", "program": "dft", "energy_above_hull_meV_per_atom": 21, "magnetic_order": "ferromagnetic", "kind_of_order_is_decided_in_this_method": false}, "notes_on_the_results": {"notes": ["The plasma frequency is 2.95 eV in the ab plane and 2.25 along c, with a root mean square of 2.73.", "The resistivity times λ is 17.2 × 10⁻¹⁶ Ω m² in the ab plane and 27.8 along c, with a harmonic mean of 19.7.", "The mean plasma frequency is 2.29 eV for the majority spin and 1.50 eV for the minority spin, which add in squares. In these sums the two spins have 0.10 and 0.50 states per eV and atom, with root-mean-square velocities of 4.72 and 1.37 × 10⁵ m/s. With one relaxation time, the current's spin polarisation is 40%, in favour of the majority spin.", "The remaining notes are on the crystal's structure and ground state.", "The magnetic order is undecided, since the lowest states are too close to rank with confidence."]}, "run_times": {"this_property": ["r²SCAN single point with band energies, 6 runs (12 atoms, 784 k-points, spin-polarised): from 16 s (bands at 72 k-points) to 70 s (bands at 320 k-points) on 16 vCPUs, summing to 3.7 min.", "BoltzTraP2, band interpolation and Boltzmann transport, 3 runs (12 atoms, 23 bands): from 8 s (164 irreducible k-points) to 10 s (371 irreducible k-points) on 4 vCPUs, summing to 27 s.", "Together these used 62 vCPU-minutes."]}}